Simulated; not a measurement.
{"formula": "CaNi(AsO4)(OH)", "space_group": "P2_12_12_1", "property": "lattice thermal conductivity", "of": {"temperature_K": 300}, "method": {"name": "the phonons' Boltzmann equation with three-phonon, four-phonon and isotope scattering but none by spins, and wave-like tunnelling between branches, on forces from r²SCAN+U", "program": "The DFT code, phono3py 4.13 and FourPhonon 1.3, with our own scripts for the force constants", "known_error": "In our test of r²SCAN near 300 K on 44 crystals that are bonded in three dimensions, it lay typically 13% above single crystals' measured values and 50% above polycrystals', and one in ten was off by a factor of 2. None of those was a metal or a magnet, or held hydrogen."}, "notes": ["The crystal is taken as perfectly ordered, and any mixing of its elements on one kind of site, as in a solid solution, would usually lower the conductivity, and greatly if their masses differ widely.", "The conductivity is a mean over directions, for the perfect lattice as it is at 0 K, whether or not that survives to this temperature.", "The force constants were fitted to the forces in 70 randomly displaced supercells, with Born charges found by perturbation theory with PBEsol+U, on the crystal as relaxed in that, with a U of 6.2 eV on Ni.", "The forces are those of the antiferromagnetic state that was calculated, at 0 K. Heat that the spins carry is left out, and so is their scattering of phonons. That scattering would lower the lattice's part, above all where the spins are disordered. In our test at 300 K, MnF₂, MnO and MnTe, and NiO and Fe₂O₃ with a U, came out at 0.7 to 1.4 times their measured conductivities, but Cr₂O₃ at 3.4 times.", "The strongest bonds set the cubic forces' share, which says little of a loosely held atom.", "The carriers' medians are weighted by the heat that each mode carries, and that of the free path needn't be the product of the other two. These medians follow whichever modes still carry the heat, so more scattering can raise them.", "Branches are counted from the lowest at each wavevector.", "The phonons' mesh has 175 wavevectors, and a listed mode's share of the heat is that of all its equivalent wavevectors together. The modes nearest Γ also stand for the longer waves that the mesh misses, so their shares, and those of the lowest frequencies, depend on the mesh.", "Tunnelling between branches is in the conductivity, and is left out of the shares of the heat and of the medians.", "Hydrogen's zero-point motion is large, and its effect on the force constants is left out. In our test, r²SCAN gave LiH 1.5 times its measured conductivity, and NaH 3 times a pressed pellet's.", "An element's sites are numbered in the order in which the structure lists them.", "The heat capacity and the diffusivity too are the vibrations' alone.", "Wavevectors q are in the reciprocal axes of the conventional cell.", "The remaining notes are on the crystal's structure and ground state.", "In our tests on oxides of divalent Mn or Ni, the gap in r²SCAN with a U was mostly too narrow, by up to 1.8 eV.", "r²SCAN+U can choose the wrong magnetic order, or give one to a crystal that really has none."], "values": {"conductivity_W_per_m_K": 3.7, "conductivity_by_axis_W_per_m_K": {"a": 3.7, "b": 3.3, "c": 4.1}, "isotopically_pure_conductivity_W_per_m_K": 3.7, "conductivity_in_100_nm_grains_W_per_m_K": 2.8, "conductivity_by_axis_within_one_100_nm_grain_W_per_m_K": {"a": 2.9, "b": 2.5, "c": 3.0}, "frequency_below_which_heat_is_carried_in_100_nm_grains_cm-1": {"50%": 71, "90%": 153}, "percent_of_heat_by_the_lowest_three_branches_in_100_nm_grains": 71, "lattice_thermal_diffusivity_mm2_per_s": 1.4, "isochoric_heat_capacity_MJ_per_m3_K": 2.62, "heat_carriers": {"median_free_path_nm": 24, "median_speed_km_per_s": 3.3, "median_lifetime_ps": 6.9, "percent_of_heat_capacity_that_carries_half_the_heat": 0.63}, "frequency_below_which_heat_is_carried_cm-1": {"50%": 67, "90%": 129}, "percent_of_heat_by_frequency_cm-1": {"0 to 40": 14, "40 to 60": 29, "60 to 80": 22, "80 to 100": 15, "100 to 120": 8, "120 to 140": 3, "140 to 160": 2, "160 to 180": 1, "180 to 200": 1, "over 200": 4}, "percent_of_heat_by_branch": {"1": 26, "2": 27, "3": 26, "4": 5, "5": 4, "6": 1, "7 to 108": 12}, "modes_that_carry_the_most_heat": [{"branch": 2, "at": "q = (1/7, 1/5, 0)", "equivalent_wavevectors": 4, "frequency_cm-1": 42, "speed_km_per_s": 3.3, "lifetime_ps": 38, "percent_of_heat": 5.2}, {"branch": 1, "at": "q = (1/7, 1/5, 1/5)", "equivalent_wavevectors": 8, "frequency_cm-1": 49, "speed_km_per_s": 3.3, "lifetime_ps": 20, "percent_of_heat": 4.5}, {"branch": 3, "at": "q = (0, 0, 1/5)", "equivalent_wavevectors": 2, "frequency_cm-1": 52, "speed_km_per_s": 6.8, "lifetime_ps": 15, "percent_of_heat": 4.3}, {"branch": 3, "at": "q = (1/7, 0, 1/5)", "equivalent_wavevectors": 4, "frequency_cm-1": 70, "speed_km_per_s": 6.1, "lifetime_ps": 9.7, "percent_of_heat": 4.1}, {"branch": 3, "at": "q = (0, 1/5, 1/5)", "equivalent_wavevectors": 4, "frequency_cm-1": 71, "speed_km_per_s": 5.8, "lifetime_ps": 8.3, "percent_of_heat": 3.3}, {"branch": 3, "at": "q = (1/7, 0, 0)", "equivalent_wavevectors": 2, "frequency_cm-1": 52, "speed_km_per_s": 6.2, "lifetime_ps": 12, "percent_of_heat": 3.1}, {"branch": 3, "at": "q = (0, 1/5, 0)", "equivalent_wavevectors": 2, "frequency_cm-1": 53, "speed_km_per_s": 5.7, "lifetime_ps": 12, "percent_of_heat": 3.1}, {"branch": 2, "at": "q = (0, 0, 1/5)", "equivalent_wavevectors": 2, "frequency_cm-1": 26, "speed_km_per_s": 3.4, "lifetime_ps": 42, "percent_of_heat": 3.0}], "heat_capacity_weighted_anharmonic_linewidth_percent_of_frequency": 2.4, "cubic_forces_at_classical_thermal_displacements_percent_of_harmonic": 17, "four_phonon_percent_of_heat_carrying_phonons_scattering": 6, "tunnelling_percent_of_conductivity": 13}, "structure": {"cell": {"a": 5.914, "b": 7.431, "c": 8.917}, "sites": [["Ca", "4a", 0.0252, 0.1307, 0.1705], ["Ni", "4a", 0.2444, 0.2576, 0.504], ["H", "4a", 0.0134, 0.9894, 0.4794], ["As", "4a", 0.0168, 0.6174, 0.6823], ["O", "4a", 0.0029, 0.1025, 0.4246], ["O", "4a", 0.0102, 0.938, 0.937], ["O", "4a", 0.0891, 0.7861, 0.5645], ["O", "4a", 0.2322, 0.1461, 0.726], ["O", "4a", 0.2435, 0.6022, 0.7984]], "relaxed_in": "r²SCAN+U (U = 2.4 eV on Ni)", "starting_structure": "a calculated one from the Materials Project"}, "ground_state": {"method": "r²SCAN+U", "program": "dft", "energy_above_hull_meV_per_atom": 0, "magnetic_order": "antiferromagnetic"}, "notes_on_the_results": {"notes": ["The conductivity would be 6% higher without four-phonon scattering, and unchanged in the relaxation-time approximation.", "Our own correction for the longest sound waves, which phono3py's mesh samples poorly, gives 16% of the conductivity.", "The grains' walls are taken to scatter every phonon. The conductivity in grains includes 0.47 W/(m K) of tunnelling, which was calculated again with the walls' scattering added to the modes' widths. The values by axis within one grain include tunnelling.", "Tunnelling isn't calculated again for the mean values without four-phonon scattering and with one isotope of each element, but is held at 0.47 W/(m K).", "By the fitted force constants, the lowest optical mode at Γ is 101 cm⁻¹, with 48% of its kinetic energy on As, 35% on O (14% on O5) and 16% on Ca; and the lowest mode of the waves that double the cell, at q = (0, 0, 1/2), is 62 cm⁻¹, moving the atoms mostly along b, with 31% of its kinetic energy on O, 28% on As, 23% on Ni and 18% on Ca. A mode can be low because its atoms are heavy, so these shares needn't show which atom is held most loosely.", "A separate calculation of its harmonic spectrum, by frozen waves, found no imaginary mode at its own wavevectors."]}, "run_times": {"this_property": ["Drawing of randomly displaced supercells: 6 s on 4 vCPUs (AMD EPYC).", "r²SCAN+U single point, 74 runs (spin-polarised): from 17 s (108 atoms, 4 k-points) to 3.3 min (180 atoms, 6 k-points) on 16 vCPUs, summing to 78 min.", "PBEsol+U single point (36 atoms, 24 k-points, spin-polarised): 40 s on 4 vCPUs (AMD EPYC).", "PBEsol+U single point (36 atoms, 120 k-points, spin-polarised): 50 s on 16 vCPUs (AMD EPYC).", "PBEsol+U relaxation (36 atoms, 24 k-points, spin-polarised, 6 steps): 26 s on 16 vCPUs (AMD EPYC).", "PBEsol+U single point with band energies, 2 runs (36 atoms, 120 k-points, spin-polarised): 63 s (bands at 36 k-points) and 92 s (bands at 67 k-points) on 16 vCPUs (AMD EPYC).", "PBEsol+U DFPT permittivity and Born charges with their ground state (36 atoms, 54 k-points, further k-points of its own for the field's response, spin-polarised): 3.4 min on 16 vCPUs (AMD EPYC).", "phono3py and FourPhonon, phonon Boltzmann transport with three-phonon scattering and randomly sampled four-phonon processes, after a fit of force constants to given forces (36 atoms, 175 three-phonon q-points): 13 min on 16 vCPUs (AMD EPYC).", "Together these used 26 vCPU-hours."]}}